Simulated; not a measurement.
{"formula": "YFeCuSi2", "space_group": "I-4m2", "property": "magnetocrystalline anisotropy and orbital moments", "method": {"name": "r²SCAN with spin–orbit coupling, in the projected form, by second variation, summed by tetrahedra", "program": "dft", "known_error": "On 20 ferromagnetic metals in our tests, given their measured structures and orders, it had the measured easy direction for 16 and the anisotropy constant within a factor of two for 10, but another order can reverse its sign. r²SCAN has no unique form for spins that can tilt. On 60 random magnets with small cells, in the DFT code but with smearing, older PAW data and coarser k-meshes, the spin–orbit part in its multicollinear form, which we trust less, differed from the projected form's by a median of 21%, and had the other sign for 6. In the projected form, second variation came within 10% of self-consistent runs for 56 of the 58 of those that had both."}, "notes": ["The anisotropy is for 0 K, and includes the dipolar energy. We haven't tested the orbital moments against measurements.", "The remaining notes are on the crystal's structure and ground state.", "r²SCAN puts the magnetic metals Cr, Fe and Co too low in energy beside many of their compounds, so one that has been made can seem unstable, most of all where that element is among its competing phases.", "r²SCAN can give a metal moments that are too large, or that the real one lacks, and can choose the wrong order."], "structure": {"cell": {"a": 3.986, "c": 9.792}, "sites": [["Y", "2a", 0, 0, 0], ["Fe", "2c", 0, 0.5, 0.25], ["Cu", "2d", 0, 0.5, 0.75], ["Si", "4e", 0, 0, 0.3764]], "relaxed_in": "r²SCAN", "starting_structure": "a calculated one from the Open Quantum Materials Database"}, "values": {"anisotropy_constant_MJ_per_m3": 0.054, "anisotropy_energy_meV_per_magnetic_atom": 0.026, "easy_axis": "[110]", "hard_axis": "[1 −1 0]", "direction_is_clear_of_the_k_point_error": true, "orbital_moments_μB": {"spins along [110]": {"Fe": 0.052}, "spins along c": {"Fe": 0.052}}}, "ground_state": {"method": "r²SCAN", "program": "dft", "energy_above_hull_meV_per_atom": 22, "magnetic_order": "antiferromagnetic"}, "notes_on_the_results": {"notes": ["In the calculated order, spins are opposed in all of the Fe–Fe pairs at 3.99 Å and in 1/3 at 5.65 Å. The real crystal's pattern can be another.", "Spin–orbit coupling is added to the collinear state by second variation. In r²SCAN the spin moments within atomic spheres are Fe ±2.15 μB.", "The easiest direction is [110]. Spins along c cost 0.0263 meV per magnetic atom more, and along [1 −1 0], the hardest, 0.1253. The barrier between the first two is K = 0.054 MJ/m³, to within about 0.015 from the k-points and how they are summed. The order has less symmetry than the crystal, and this is for the domain whose spins are reversed by the shortest step along [1 −1 1] and kept by that along [111].", "In meV per magnetic atom, the energy along c less that along [110] is made of +0.0303 from spin–orbit coupling in second variation with smearing, +0.0004 from removing the smearing and −0.0045 from the dipolar fields between the atoms (without a sample's shape). Half the change in each element's spin–orbit energy is Y +0.0000, Fe +0.0085, Cu +0.0205, Si +0.0002. That splits what two elements cause together equally between them, and would add up to the first part if second order were exact.", "Orbital moments are means over a site's atoms, projected on orthogonalised (Löwdin) atomic orbitals, in second variation, and positive where parallel to the atom's spin.", "The dipolar part is summed over the spin density of the run without spin–orbit coupling. It leaves out each atom's field on itself, taking an atom to be all the points that lie nearest to it. With touching spheres as the atoms, it would be −0.0044 meV per magnetic atom, in place of −0.0045.", "In its projected form, r²SCAN sees the spin density only along the direction that is being tested, so a tilt of the spins away from that direction has no exchange field.", "The finest k-mesh has 2,400 points. The directions' energies are summed on it by tetrahedra, which have no smearing but converge more slowly with the k-mesh. The density, the spin and orbital moments and the elements' shares have a Gaussian smearing of 0.1 eV. The PAW data and the cutoff, of 561 eV, are the defaults of the DFT code."]}, "run_times": {"this_property": ["r²SCAN single point (10 atoms, 300 k-points, spin-polarised): 82 s on 4 vCPUs (Intel Xeon).", "NumPy and SciPy, dipolar sum over the spin density: 8 s on 4 vCPUs (Intel Xeon).", "r²SCAN single point with force-theorem magnetic anisotropy, continued from the converged state (10 atoms, 300 k-points, 2,400-point k-mesh for the non-self-consistent bands, spin-polarised): 16 min on 4 vCPUs (Intel Xeon).", "Together these used 69 vCPU-minutes."]}}